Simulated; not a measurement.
{"material": "Au(111) on O-ended PtCoO₂(0001) (delafossite structure)", "family": "metal films on metallic oxides", "design": {"metal": "Au(111)", "substrate": "PtCoO2(0001):O"}, "interface": "Au(111) on O-ended PtCoO₂(0001) (delafossite structure)", "metal_structure": "fcc", "model": "A clean film on a clean face, at 0 K. It is strained to a common cell with at least six of its atoms to a layer, and never to a smaller one or a multiple of that, even where the two lattices match, so it usually meets the face at many different sites. The work of adhesion is the work to part them, or twice the metal's surface energy if that is less. The contact angle follows from it by the Young–Dupré equation.", "method": "r²SCAN+rVV10 with PAW at 450 eV, in the DFT code. The learned potential PET-MAD searched for the face's reconstruction and the film's placing, and DFT relaxed the lowest that it found, with the ceramic's lower half held and the film's outer layers rigid. There is no dipole correction. Each material's crystal and surface energy, and an insulator's band edges, were calculated once beforehand, and aren't among this design's timed runs.", "check_against_measurements": {"summary": "No measurement of wetting was found for these crystals, so the values are unchecked. On insulating oxides and halides, the same method's changes were 0.73 J/m² off, against 0.84 for predicting none.", "properties": {}}, "warnings": ["This face's ending names its highest atoms, or an ionic crystal's highest cation, which needn't make up its whole outer plane."], "caution": "Some of these results are doubtful; see the notes after them.", "work_of_adhesion_J_per_m2": 1.72, "work_to_part_J_per_m2": 1.72, "work_to_part_before_sides_relax_J_per_m2": 1.88, "work_to_part_by_PET_MAD_J_per_m2": 0.58, "contact_angle_degrees": 66, "metal_surface_energy_J_per_m2": 1.22, "ceramic_surface_energy_mean_of_both_faces_J_per_m2": 2.87, "first_layer_above_highest_ceramic_atom_angstrom": 2.27, "first_layer_to_nearest_ceramic_atom": {"Au–Pt": {"least_angstrom": 6.24, "mean_angstrom": 6.27}, "Au–O": {"least_angstrom": 2.31, "mean_angstrom": 2.5}, "Au–Co": {"least_angstrom": 3.29, "mean_angstrom": 3.41}}, "in_the_top_angstrom_of_a_cell_of_the_bare_face": "1 O and 1 Co", "area_angstrom2": 47.9, "film_principal_strains": [-0.0303, -0.0303], "angle_as_laid_between_film_shortest_in_plane_bond_and_face_shortest_repeat_degrees": 21.8, "k_mesh": [4, 4, 1], "crystals": ["PtCoO₂ is indexed in R-3m, with a = 2.811 Å, c = 17.763 Å, as DFT relaxed it. It started from the Materials Project's entry mp-19210, which PET-MAD relaxed first."], "structure_relaxed_by_PET_MAD": {"cell_angstrom": [[-7.028, 2.435, 0.0], [1.406, -7.304, 0.0], [0.0, 0.0, 30.651]], "elements": ["Pt", "Pt", "Pt", "Pt", "Pt", "Pt", "Pt", "O", "O", "O", "O", "O", "O", "O", "Co", "Co", "Co", "Co", "Co", "Co", "Co", "O", "O", "O", "O", "O", "O", "O", "Pt", "Pt", "Pt", "Pt", "Pt", "Pt", "Pt", "O", "O", "O", "O", "O", "O", "O", "Co", "Co", "Co", "Co", "Co", "Co", "Co", "O", "O", "O", "O", "O", "O", "O", "Au", "Au", "Au", "Au", "Au", "Au", "Au", "Au", "Au", "Au", "Au", "Au", "Au", "Au", "Au", "Au", "Au", "Au", "Au", "Au", "Au", "Au", "Au", "Au", "Au", "Au", "Au", "Au"], "positions_angstrom": [[-1.404, -4.064, 5.5], [-2.809, -1.63, 5.5], [-4.215, 0.805, 5.5], [-5.621, -1.63, 5.5], [0.002, -1.63, 5.5], [0.002, -6.499, 5.5], [-4.215, -4.064, 5.5], [-1.405, -4.057, 7.541], [-2.811, -1.623, 7.541], [-4.216, 0.812, 7.541], [-5.622, -1.623, 7.541], [0.001, -1.623, 7.541], [0.001, -6.492, 7.541], [-4.216, -4.057, 7.541], [-2.811, -4.869, 8.509], [-4.216, -2.434, 8.509], [-5.622, 0.0, 8.509], [0.001, -4.869, 8.509], [-1.405, -2.434, 8.509], [-2.811, 0.0, 8.509], [-5.622, -4.869, 8.509], [-2.811, -3.246, 9.483], [-4.217, -0.812, 9.483], [-5.623, 1.623, 9.483], [-0.0, -3.246, 9.483], [-1.406, -0.812, 9.483], [-1.406, -5.681, 9.483], [-5.623, -3.246, 9.483], [-2.818, -3.25, 11.494], [-4.222, -0.813, 11.493], [-5.625, 1.62, 11.493], [-0.004, -3.251, 11.491], [-1.413, -0.818, 11.493], [-1.407, -5.686, 11.493], [-5.627, -3.254, 11.494], [-2.822, -3.249, 13.474], [-4.225, -0.812, 13.473], [-5.622, 1.622, 13.474], [-0.005, -3.252, 13.469], [-1.413, -0.821, 13.474], [-1.405, -5.685, 13.474], [-5.626, -3.259, 13.474], [-1.41, -4.058, 14.454], [-2.819, -1.625, 14.458], [-4.219, 0.806, 14.459], [-5.633, -1.629, 14.453], [-0.002, -1.631, 14.453], [-0.007, -6.5, 14.46], [-4.222, -4.063, 14.461], [-2.806, -4.855, 15.404], [-4.243, -2.444, 15.403], [-5.624, -0.011, 15.39], [-0.011, -4.874, 15.391], [-1.409, -2.432, 15.391], [-2.817, -0.005, 15.394], [-5.612, -4.893, 15.403], [-7.79, -6.419, 17.808], [-7.414, -3.607, 17.818], [-3.002, -7.115, 17.816], [-7.005, -0.844, 17.846], [-9.627, -1.92, 17.745], [-5.227, -5.341, 17.749], [-4.768, -2.569, 17.745], [-6.194, -6.632, 20.284], [-5.792, -3.851, 20.247], [-8.409, -4.903, 20.269], [-5.392, -1.086, 20.285], [-8.019, -2.118, 20.284], [-3.599, -5.596, 20.247], [-10.214, -0.389, 20.243], [-4.59, -6.877, 22.784], [-4.189, -4.095, 22.784], [-6.799, -5.138, 22.784], [-3.787, -1.312, 22.784], [-6.398, -2.356, 22.784], [-9.008, -3.399, 22.784], [-8.606, -0.617, 22.784], [-7.803, -6.414, 25.151], [-7.402, -3.631, 25.151], [-2.984, -7.109, 25.151], [-7.0, -0.848, 25.151], [-9.61, -1.892, 25.151], [-5.193, -5.37, 25.151], [-4.791, -2.588, 25.151]]}, "structure_relaxed_by_DFT": {"cell_angstrom": [[-7.028, 2.435, 0.0], [1.406, -7.304, 0.0], [0.0, 0.0, 30.651]], "elements": ["Pt", "Pt", "Pt", "Pt", "Pt", "Pt", "Pt", "O", "O", "O", "O", "O", "O", "O", "Co", "Co", "Co", "Co", "Co", "Co", "Co", "O", "O", "O", "O", "O", "O", "O", "Pt", "Pt", "Pt", "Pt", "Pt", "Pt", "Pt", "O", "O", "O", "O", "O", "O", "O", "Co", "Co", "Co", "Co", "Co", "Co", "Co", "O", "O", "O", "O", "O", "O", "O", "Au", "Au", "Au", "Au", "Au", "Au", "Au", "Au", "Au", "Au", "Au", "Au", "Au", "Au", "Au", "Au", "Au", "Au", "Au", "Au", "Au", "Au", "Au", "Au", "Au", "Au", "Au", "Au"], "positions_angstrom": [[-1.404, -4.064, 5.5], [-2.809, -1.63, 5.5], [-4.215, 0.805, 5.5], [-5.621, -1.63, 5.5], [0.002, -1.63, 5.5], [0.002, -6.499, 5.5], [-4.215, -4.064, 5.5], [-1.405, -4.057, 7.541], [-2.811, -1.623, 7.541], [-4.216, 0.812, 7.541], [-5.622, -1.623, 7.541], [0.001, -1.623, 7.541], [0.001, -6.492, 7.541], [-4.216, -4.057, 7.541], [-2.811, -4.869, 8.509], [-4.216, -2.434, 8.509], [-5.622, 0.0, 8.509], [0.001, -4.869, 8.509], [-1.405, -2.434, 8.509], [-2.811, 0.0, 8.509], [-5.622, -4.869, 8.509], [-2.811, -3.246, 9.483], [-4.217, -0.812, 9.483], [-5.623, 1.623, 9.483], [0.0, -3.246, 9.483], [-1.406, -0.812, 9.483], [-1.406, -5.681, 9.483], [-5.623, -3.246, 9.483], [-2.814, -3.245, 11.486], [-4.218, -0.81, 11.486], [-5.621, 1.624, 11.486], [-0.001, -3.246, 11.485], [-1.407, -0.814, 11.486], [-1.404, -5.681, 11.486], [-5.624, -3.25, 11.486], [-2.817, -3.242, 13.47], [-4.22, -0.809, 13.472], [-5.618, 1.623, 13.47], [-0.001, -3.246, 13.47], [-1.408, -0.816, 13.472], [-1.402, -5.68, 13.472], [-5.626, -3.254, 13.47], [-1.406, -4.053, 14.446], [-2.813, -1.619, 14.45], [-4.214, 0.809, 14.449], [-5.628, -1.626, 14.446], [0.003, -1.626, 14.447], [-0.005, -6.495, 14.451], [-4.218, -4.059, 14.447], [-2.805, -4.846, 15.403], [-4.244, -2.444, 15.404], [-5.614, -0.009, 15.402], [-0.011, -4.869, 15.402], [-1.406, -2.423, 15.403], [-2.813, 0.0, 15.402], [-5.605, -4.89, 15.405], [-7.811, -6.44, 17.677], [-7.44, -3.628, 17.686], [-3.034, -7.136, 17.682], [-7.031, -0.868, 17.723], [-9.65, -1.942, 17.654], [-5.254, -5.36, 17.656], [-4.79, -2.587, 17.657], [-6.205, -6.647, 20.12], [-5.81, -3.864, 20.094], [-8.424, -4.923, 20.093], [-5.406, -1.107, 20.122], [-8.037, -2.137, 20.122], [-3.616, -5.618, 20.093], [-10.222, -0.409, 20.092], [-4.57, -6.858, 22.553], [-4.168, -4.076, 22.553], [-6.778, -5.119, 22.553], [-3.766, -1.293, 22.553], [-6.377, -2.337, 22.553], [-8.987, -3.38, 22.553], [-8.586, -0.598, 22.553], [-7.782, -6.395, 24.92], [-7.381, -3.612, 24.92], [-2.963, -7.09, 24.92], [-6.979, -0.83, 24.92], [-9.59, -1.873, 24.92], [-5.172, -5.351, 24.92], [-4.77, -2.569, 24.92]]}, "notes_on_the_results": {"known_limit": "The work to part is the strained film's, while the metal's surface energy is the unstrained one. The contact angle, the cap on the work of adhesion and any interface energy therefore mix the two, and may be biased where the strain changes the film's area by over 5%, as it does in this cell. The size of that bias wasn't calculated. There is no Hubbard U, and no spin unless the metal is a magnet, so the oxide's metal ions at the cut face may be poorly described. "}, "run_times": ["search of a film's placings with PET-MAD (84 atoms): 34 s on 16 vCPUs (Intel Xeon).", "r²SCAN+rVV10 relaxation of a slab, 5 runs (28 to 84 atoms): 45 to 363 s each on 16 vCPUs (AMD EPYC, Intel Xeon)."]}